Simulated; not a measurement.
{"formula": "GdBiI6", "space_group": "C2", "property": "relaxed structure and formation energy", "method": {"name": "r²SCAN+rVV10", "program": "dft", "known_error": "On layered crystals in our tests, it missed measured formation enthalpies by 0.08 eV per atom and volumes by 1.9% on average. Its competing phases and elements may have used any of our builds. Put on one zero, their energies agreed within 0.13 meV per atom in nine of ten, but about one magnetic run in fifty ended in another state."}, "notes": ["The values with spin–orbit coupling rest on a further run, with no atom moved and the spins started along c. All the others leave it out. In our tests on four compounds of Pb, formation energies lay 0.12 eV per atom below measured enthalpies on average without the coupling, and 0.03 below with it.", "The hull is built from a list of measured and predicted phases of these elements, in the same method. Most of those were relaxed by a learned potential and then loosely by DFT, which in a few left the potential's cell as it was.", "Without spin–orbit coupling, which lowers free atoms of Tl, Pb, Bi and Po, the cohesive energy is too high.", "A label such as I1 counts that element's sites, in the structure's order.", "Through its 6 I, Gd shares edges with 3 Bi. Through its 6 I, Bi shares edges with 3 Gd.", "Our list of phases has no other structure of this formula, so none was compared.", "Without spin–orbit coupling, the gap in r²SCAN+rVV10 of a compound of Pb, Bi or Po can be far wider than the real one, as it is in PbTe and Bi₂Te₃.", "With spin–orbit coupling a gap in r²SCAN+rVV10 is usually too narrow, so it needn't be nearer the real one than the gap without.", "r²SCAN+rVV10 can choose the wrong magnetic order, or give one to a crystal that really has none."], "caution": "Some of these results are doubtful; see the notes after them.", "structure": {"cell": {"a": 7.568, "b": 13.101, "c": 7.423, "beta": 109.69}, "sites": [["Gd", "2a", 0, 0, 0], ["Bi", "2a", 0, 0.6667, 0], ["I", "4c", 0.2447, 0.8351, 0.2568], ["I", "4c", 0.246, 0.0012, 0.7473], ["I", "4c", 0.25, 0.1638, 0.2531]], "relaxed_in": "r²SCAN+rVV10", "before_relaxation": {"source": "a calculated one from the Open Quantum Materials Database", "space_group": "C2", "cell": {"a": 7.765, "b": 13.468, "c": 7.737, "beta": 109.13}, "sites": [["Gd", "2a", 0, 0, 0], ["Bi", "2a", 0, 0.668, 0], ["I", "4c", 0.2267, 0.8363, 0.2478], ["I", "4c", 0.2437, 0.0079, 0.7572], ["I", "4c", 0.2499, 0.158, 0.2425]]}}, "values": {"formation_energy_eV_per_atom": -1.05, "energy_above_hull_meV_per_atom": 4, "cohesive_energy_eV_per_atom": 2.99, "band_gap_eV": 2.55, "gap_is_direct": false, "least_direct_gap_eV": 2.59, "density_g_per_cm3": 5.4, "volume_Å3_per_atom": 43.31, "magnetic_order": "ferromagnetic", "kind_of_order_is_decided_in_this_method": false, "net_moment_μB_per_formula_unit": 7.0, "formation_energy_with_spin_orbit_eV_per_atom": -1.0, "band_gap_with_spin_orbit_eV": 2.0, "dimensions_of_bonding": 2, "is_polar": true, "nearest_neighbours_Å": {"Gd–I": 3.05, "Bi–I": 3.08}, "neighbours": {"Gd": "6 I (2 at 3.05 and 4 at 3.06 Å) [GdI₆ octahedron]", "Bi": "6 I (4 at 3.08 and 2 at 3.09 Å) [BiI₆ octahedron]", "I1": "1 Gd at 3.06 Å and 1 Bi at 3.09 Å", "I2": "1 Gd at 3.06 Å and 1 Bi at 3.08 Å", "I3": "1 Gd at 3.05 Å and 1 Bi at 3.08 Å"}, "lowest_mixture_of_other_formulas": [{"formula": "BiI3", "space_group": "R-3", "share_of_atoms": 0.5, "formation_energy_eV_per_atom": -0.513, "structure_is_from": "the Materials Project"}, {"formula": "GdI3", "space_group": "R-3", "share_of_atoms": 0.5, "formation_energy_eV_per_atom": -1.594, "structure_is_by_analogy": true}], "energy_above_that_mixture_meV_per_atom": 4}, "notes_on_the_results": {"notes": ["DFT reaches this structure both by itself and after a learned potential has taken the relaxation's first steps. No distortion of lower symmetry was looked for, except any that an order of spins or orbitals brings, so the crystal may be unstable against one.", "Another state ties with parallel spins, which are shown by convention.", "The strongest bonds, judged by their lengths, form layers, and the shortest contact between those is I–I at 4.24 Å.", "The formation energy is relative to ferromagnetic hcp Gd, rhombohedral Bi and solid I₂.", "The magnetic order is undecided, since the lowest states are too close to rank with confidence. The spins lie 7.4 Å or more apart and hardly couple, so they would be paramagnetic at all but the lowest temperatures.", "The band gap runs from the top of the valence bands at the zone-boundary point k = (0, 1, 0) in the majority spin to the bottom of the conduction bands at the zone-boundary point k = (0.5, 0.5, −0.5) in the other. The least direct gap within one spin lies at the zone-boundary point k = (0, 1, 0). Here k is in the reciprocal axes of the conventional cell."]}, "run_times": {"relaxation_and_ground_state": ["The learned potential PET-OMat, first guess at the structure, which DFT may not use (8 atoms): 8 s on 4 vCPUs (AMD EPYC).", "r²SCAN+rVV10 single point, 11 runs (spin-polarised): from 13 s (8 atoms, 24 k-points, light settings) to 22 s (16 atoms, 12 k-points, light settings) on 4 vCPUs (AMD EPYC), summing to 3.0 min.", "r²SCAN+rVV10 single point, 2 runs (16 atoms, 12 k-points, spin-polarised, light settings): 9 s each on 16 vCPUs.", "r²SCAN+rVV10 relaxation, 6 runs (spin-polarised): from 8 s (8 atoms, 3×3×3 k-mesh, 2 steps) to 57 s (16 atoms, 90 k-points, 2 steps) on 16 vCPUs (AMD EPYC), summing to 2.6 min.", "r²SCAN+rVV10 single point with band energies, 3 runs (8 atoms, 180 k-points, spin-polarised): from 21 s (bands at 52 k-points) to 37 s (bands at 77 k-points) on 16 vCPUs (AMD EPYC), summing to 81 s.", "r²SCAN+rVV10 single point with band energies (8 atoms, 3×3×3 k-mesh, bands at 12 k-points, spin-polarised): 24 s on 4 vCPUs (AMD EPYC).", "r²SCAN+rVV10+SOC single point with band energies, 2 runs (8 atoms, 3×3×3 k-mesh): 16 s (bands at 12 k-points) and 25 s (with a search for the band edges over many further k-points) on 16 vCPUs (AMD EPYC).", "Together these used 93 vCPU-minutes."]}}